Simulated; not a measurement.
{"property": "adsorption energy", "adsorbate": "CF", "adsorbate_name": "carbon monofluoride", "adsorbate_formula": "CF", "surface": "bare W(110)", "series": ["Adsorption of CFx on bare W(110), changing the number of F", "Adsorption of CF on the close-packed faces of bare metals, changing the metal", "Adsorption of CF on the metals, nitrides and oxides that meet in selective deposition, changing the surface"], "definition": "The energy of the slab with one adsorbate, less those of the relaxed clean slab and the free adsorbate, so that a negative one means binding. It has no zero-point, thermal or spin–orbit term.", "method": "Plane-wave PAW DFT, with a dipole correction and Gaussian smearing of 0.2 eV, extrapolated to none. r²SCAN+rVV10 relaxed the slabs at a cutoff of 570 eV with a Γ-centred 3×3 mesh. rev-vdW-DF2, vdW-DF2 and RPBE each relaxed the lowest structure and its references again, with no search of its own (so a looser form may be lower in it) and with the slab scaled to its own lattice, at 510 eV (570 for vdW-DF2). The free adsorbate is in a box, at Γ with 0.01 eV of smearing. The DFT code's cutoffs are the middle of a smooth edge, and its single points have its search for lower electronic states. The slab's runs have no spin, and that with the adsorbate was tested for a magnetic state.", "slab": "The slab was cut from the bulk crystal, with 4 atomic layers. The lowest 2 are held at the bulk's places. Its cell has 64 W, and one adsorbate on one side, which is 0.88 per nm².", "search": "The learned potential PET-MAD with D3 and another learned potential proposed poses from 208 starts and 24 further moves. DFT took a few steps in 9 trials, and went on to relax 5. The search was for the whole molecule, and didn't look for its reactions, whose products may lie much lower. Starts were put in contact, so a barrier may lie between the gas and a structure here.", "known_errors": "Against 21 measured energies of atoms, CH₃, CO and NO on late transition metals, most at a higher coverage than ours, r²SCAN+rVV10 failed our check. It missed them by 0.55 eV on average (23% of their mean), always binding too strongly, and changes between like cases by 0.14 eV (38%). The other methods' errors in the energies were 20% in rev-vdW-DF2, 8% in vdW-DF2 and 8% in RPBE. For CO and NO alone r²SCAN+rVV10's error was 51%, and it put CO on another site on 4 of 5 metals where it is measured on top. None of those adsorbates had F. Against the RPA on its own structures, on Cu, Ru, Mo and TiN, r²SCAN+rVV10 bound molecules more strongly by 0.42 eV on average (44%, in 38 cases), and atoms and radicals by 0.45 eV (12%, in 17). rev-vdW-DF2 did so by 21% and 13%. In 70 random cases, two searches that were at least as thorough as this one differed by over 0.05 eV in five (by up to 1.2 eV, or about 50%), and in a sixth only one of them found a minimum with the molecule whole. So a lower structure is missed in a few per cent or more. In 25 cases, 1.3 to 2 times the area moved the energy by 0.02 eV on average (1%), and 0.19 at most. On ten metallic faces two more held layers moved CO's and O's energies by 0.06 eV on average (2%), and by 0.13 at most.", "adsorption_energy_eV": {"r²SCAN+rVV10": -5.8, "rev-vdW-DF2": -5.6, "vdW-DF2": -4.77, "RPBE": -5.11}, "agreement": "The 4 functionals agree on the sign. They span 1.03 eV, or 18% of r²SCAN+rVV10's value.", "in_r²SCAN+rVV10": {"geometry": {"about": "A bond here is a distance within 0.4 Å of the sum of two covalent radii, or 0.3 Å with H.", "binding": "Its C is bonded to 4 W of the surface.", "bonds_to_the_surface": {"adsorbate C to surface W": {"ang": [2.09, 2.09, 2.49, 2.5], "bond_index_ICOBI": [0.73, 0.73, 0.32, 0.32]}}, "height_of_its_lowest_C_over_the_outermost_W_ang": 1.27, "its_most_changed_bonds_free_and_adsorbed_ang": {"C–F": [[1.275, 1.36]]}, "largest_move_in_the_slab_but_for_H_ang": {"W": 0.09}, "shortest_distance_to_its_periodic_images_ang": 10.95}, "parts_of_the_energy_eV": {"straining_the_slab": 0.18, "straining_the_adsorbate": 0.13, "joining_the_two_in_those_shapes": -6.11}, "rVV10's_term_within_the_whole_eV": -0.18, "bader_charges_e": {"net_on_the_adsorbate's_atoms": -1.08, "at_its_closest_bonds_before_and_after": {"adsorbate C": [0.68, -0.41], "surface W": [-0.06, 0.27]}}, "dipole_of_the_free_adsorbate_debye": 0.84, "work_function_clean_and_covered_eV": [4.99, 5.17], "d_band_centre_of_the_clean_site_from_the_fermi_level_eV": {"W": 0.0}, "moments_muB": {"free_adsorbate": 1.0, "clean_slab": 0.0, "slab_with_the_adsorbate": 0.0, "of_which_on_the_adsorbate_by_hirshfeld": 0.0}, "vibrations": {"about": "Harmonic and unscaled. The slab is fixed. Modes against the surface are rough, and those under 100 cm⁻¹ aren't listed.", "free_per_cm": [1294], "adsorbed_per_cm": [1059, 555, 365, 327, 162, 106], "change_of_zero_point_energy_on_adsorption_eV": 0.08}, "structure": {"about": "In Å, from the slab's nearest atom, with z along the outward normal.", "cell_ang": [[10.951, 0.0, 0.0], [-3.65, 10.325, 0.0], [0.0, 0.0, 24.0]], "adsorbate": ["C -0.96 -1.36 1.26", "F -0.96 -1.36 2.62"], "nearest_atoms_of_the_slab": ["W 0.00 0.00 0.00", "W -1.92 -2.71 0.00", "W -2.74 -0.10 0.04", "W 0.82 -2.61 0.04", "W -0.96 -1.36 -2.19", "W 2.71 -0.07 -0.02", "W -0.95 -5.24 -0.02", "W -0.97 2.53 -0.02", "W -4.63 -2.64 -0.02", "W 1.77 -1.35 -2.17"]}}, "as_the_other_functionals_relaxed_it": {"rev-vdW-DF2": {"lattice_longer_by_percent": 0.3, "bond_from_its_C_to_W_ang": 2.09}, "vdW-DF2": {"lattice_longer_by_percent": 2.7, "bond_from_its_C_to_W_ang": 2.12}, "RPBE": {"lattice_longer_by_percent": 1.1, "bond_from_its_C_to_W_ang": 2.1}}, "orbital_levels_from_the_vacuum_eV": {"about": "An empty level within 1.2 eV of the vacuum is left out.", "r²SCAN+rVV10": {"free_adsorbate": {"highest_filled": -5.08, "lowest_empty": -3.77}}}, "runs_below": "They are those on the slab with its adsorbate, and any that ran out of memory. The references' had like inputs, and are left out with their warnings. The first steps were stopped after six on purpose, which the DFT code can call a failure.", "run_times": ["relaxations with a learned potential, and not DFT (66 atoms): 19 s on one shared H100.", "search for poses with the learned potential PET-MAD-S 1.6.0 and D3 (66 atoms): 298 s on 16 vCPUs (Intel Xeon).", "r²SCAN+rVV10 first steps from several poses in the DFT code (66 atoms): 2,306 s on 16 vCPUs (AMD EPYC).", "r²SCAN+rVV10 first steps from several poses in the DFT code, 2 runs (66 atoms): 499 to 1,002 s each on 8 vCPUs (AMD EPYC).", "r²SCAN+rVV10 relaxation, 4 runs (66 atoms): 244 to 304 s each on 8 vCPUs (AMD EPYC).", "r²SCAN+rVV10 forces at displaced structures, for vibrations, in the DFT code (66 atoms): 1,254 s on 8 vCPUs (AMD EPYC).", "r²SCAN+rVV10 single point (66 atoms): 641 s on 16 vCPUs (AMD EPYC).", "rev-vdW-DF2 relaxation (66 atoms): 163 s on 8 vCPUs (AMD EPYC).", "rev-vdW-DF2 single point (66 atoms): 81 s on 8 vCPUs (AMD EPYC).", "vdW-DF2 relaxation (66 atoms): 255 s on 8 vCPUs (AMD EPYC).", "vdW-DF2 single point (66 atoms): 119 s on 8 vCPUs (Intel Xeon).", "RPBE relaxation (66 atoms): 147 s on 8 vCPUs (AMD EPYC).", "RPBE single point (66 atoms): 66 s on 8 vCPUs (AMD EPYC)."]}